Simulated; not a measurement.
{"formula": "La3Zn2In", "space_group": "P4/mmm", "property": "Bader charges", "method": {"name": "r²SCAN, with Bader's analysis of the density", "program": "our DFT code", "known_error": "In our tests on over 100 crystals, our DFT code's and VASP's mean charges of an element differed by 0.01 e in the median, and by about 0.3 e at most, in perchlorates, where our DFT code's match a calculation with all the electrons."}, "notes": ["A Bader charge is not an oxidation state: in a salt it's usually smaller, and in an alloy it also counts how the atoms share the space.", "Our own script averages the atoms' charges, and gives any maximum of the density on a bond between two like atoms of a non-metal or metalloid to those atoms.", "Electrons between the atoms, as in an electride, count as an atom's unless the density has a maximum there."], "caution": "The crystal's structure or ground state is in some doubt; see the notes after the results.", "structure": {"cell": {"a": 3.771, "c": 11.781}, "sites": [["La", "1a", 0, 0, 0], ["La", "2g", 0, 0, 0.3149], ["Zn", "2h", 0.5, 0.5, 0.1542], ["In", "1d", 0.5, 0.5, 0.5]], "relaxed_in": "r²SCAN", "starting_structure": "a calculated one from the Alexandria database"}, "values": {"mean_charges_e": {"La": 1.14, "Zn": -1.13, "In": -1.15}, "mean_basin_volumes_Å3": {"La": 26.0, "Zn": 27.1, "In": 35.4}}, "ground_state": {"method": "r²SCAN", "program": "our DFT code", "energy_above_hull_meV_per_atom": 21, "magnetic_order": "ferromagnetic", "kind_of_order_is_decided_in_this_method": false}, "notes_on_the_results": {"notes": ["The remaining notes are on the crystal's structure and ground state.", "The magnetic order is undecided, since the lowest states are too close to rank with confidence. DFT often gives a metal weak moments that the real one lacks, so this one's may not be real."]}, "run_times": {"this_property": ["Our DFT code, r²SCAN single point with Bader charges (6 atoms, 486 k-points, spin-polarised): 63 s on 4 vCPUs (AMD EPYC)."]}}